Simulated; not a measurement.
{"reaction": "Si(OiPr)4 + H2S → Si(OiPr)3(SH) + iPrOH", "what": "Exchange of OiPr in tetraisopropoxysilane with H2S, in the gas", "ligands": {"OiPr": "isopropoxo", "SH": "sulfanyl"}, "about": "Each species is calculated as one uncharged molecule in vacuum, in its lowest form found, whatever its form in a real solid, liquid or vapour. Molecules are chosen to fill series, and some have never been made.", "series": ["Exchange of OiPr in M(OiPr)4 with H2S, in the gas", "Exchange of X in SiX4 with H2S, in the gas", "Exchange of OiPr in Si(OiPr)4 with a co-reactant, in the gas"], "method": {"program": "The DFT code, in Gaussian basis sets, with all electrons and scalar relativity (X2C).", "structures": "Shapes, conformers and spins were searched with the learned potential OrbMol-v2. The lowest few of each spin were then relaxed in PBE0-D3(BJ), which also gave the harmonic vibrations. That used x2c-TZVPPall on C and H, and the energies' basis on other atoms.", "energies": "Single points on those structures, each with a search for lower electronic states, in x2c-TZVPPall (quadruple zeta from K on) with added diffuse functions, and with no counterpoise correction. Open shells are unrestricted, and so is a singlet where that lowers it. Each species has the spin that is lowest in ωB97M-V, which is the main method. ωB97M(2) is a double hybrid.", "CCSD(T)": "On restricted Hartree–Fock orbitals, in x2c-TZVPPall, plus MP2's change on going to x2c-QZVPPall with added diffuse functions. Hf to Hg instead have cc-pwCVTZ-PP and cc-pwCVQZ-PP, with core potentials. The valence is correlated, with any shells just under it, and the rest is frozen. It isn't extrapolated to a complete basis.", "thermal_terms": "An ideal gas at 1 bar, of rigid rotors with PBE0-D3(BJ)'s unscaled harmonic vibrations. The entropy of modes under about 100 cm⁻¹ is damped by Grimme's formula. Only one conformer counts, so entropies and free energies of floppy molecules are rough. All the methods share these terms, and the spin–orbit shift.", "charges_and_bond_orders": "Intrinsic charges and spin populations come from the DFT code's own form of intrinsic atomic orbitals, and bond orders are Wiberg–Mayer indices in similar orbitals.", "spin_orbit_coupling": "Only degenerate radicals' first-order lowering is counted, from their PBE0 orbitals, or for a free atom from the DFT code's built-in PBE atom."}, "check_against_measurements": "This reaction counts as unchecked, as the check had too few cases like it. On 30 measured exchange enthalpies (nearly all the mean, per ligand, of replacing all of a centre's halides, methyls or hydrides with HF or water), ωB97M-V is off by a mean of 5 kJ/mol (11%), and passes the marks that were set beforehand.", "check_of_the_search": "Of 139 random reactions that were searched again, with 2.5 times the effort and other random starts, 0 of 263 species and 2 of 32 saddles came out over 4 kJ/mol lower. The largest fall in a barrier was 41 kJ/mol (13%). The reaction enthalpies moved by a mean of 0.1 kJ/mol (0.04%). That leaves out 1 whose repeat hadn't ended.", "products_less_reactants": {"enthalpy_at_298_K_kJ_per_mol": {"ωB97M-V": 62.0, "PBE0-D3(BJ)": 50.7, "r²SCAN-D4": 58.6, "ωB97M(2)": 60.2, "CCSD(T)": 64.2}, "agreement": "The 5 values agree on its sign. They span 14 kJ/mol, or 22% of ωB97M-V's.", "its_parts_kJ_per_mol": {"ωB97M-V electronic energy": 55.2, "spin–orbit shift": 0.0, "PBE0-D3(BJ) zero-point energy": 9.3, "heating to 298 K": -2.5}, "PBE0-D3(BJ)_entropy_at_298_K_J_per_mol_K": 46, "ωB97M-V_Gibbs_energy_at_1_bar_kJ_per_mol": {"298 K": 48, "500 K": 37, "700 K": 25}, "D3(BJ)_dispersion's_part_of_PBE0's_value_kJ_per_mol": 4.4}, "barrier": {"path": "One step, in the reactant's spin, in which one molecule of the co-reactant binds to the centre, and passes a hydrogen to the leaving ligand's donor atom. No other mechanism was searched, and one may be faster. Any complex of the two reactants isn't calculated here. Where a Lewis acid meets a base such as NH3 or H2O, the barrier from their complex can be higher by 100 kJ/mol or more.", "search": "It's the lowest found in 48 tries with the learned potential OrbMol-v2, refined in PBE0-D3(BJ). Only the potential's own saddle, which lies close by, was followed downhill to both sides. ", "check_against_measurements": "This kind of step is unchecked, as the check had no such case. A check on 9 measured activation energies (of β-hydride elimination from alkyls of B, Al and Ga, and of the decay of SiH4, Si2H6 and GeH4) missed its marks, as only 5 gave a saddle in PBE0. With ωB97M-V added for such saddles, 9 of the same cases give one, and ωB97M-V is off by a mean of 10 kJ/mol (6.3%), and most on Si2H6, whose saddle lies under its products. Its changes between like molecules are 83% off, and too few are clear for a verdict.", "from_the_separate_reactants_to_the_saddle_without_tunnelling": {"enthalpy_at_298_K_kJ_per_mol": {"ωB97M-V": 120.9, "PBE0-D3(BJ)": 109.0, "r²SCAN-D4": 112.7, "ωB97M(2)": 126.1}, "agreement": "The 4 values agree on its sign. They span 17 kJ/mol, or 14% of ωB97M-V's.", "its_parts_kJ_per_mol": {"ωB97M-V electronic energy": 114.8, "spin–orbit shift": 0.0, "PBE0-D3(BJ) zero-point energy": 11.7, "heating to 298 K": -5.6}, "PBE0-D3(BJ)_entropy_at_298_K_J_per_mol_K": -171, "ωB97M-V_Gibbs_energy_at_1_bar_kJ_per_mol": {"298 K": 172, "500 K": 206, "700 K": 239}, "D3(BJ)_dispersion's_part_of_PBE0's_value_kJ_per_mol": -22.9}, "saddle_in_PBE0-D3(BJ)": {"imaginary_wavenumber_cm⁻¹": 106, "breaking": [{"bond": "S–H", "length_Å": 1.908, "order": 0.25}, {"bond": "Si–O", "length_Å": 1.796, "order": 0.51}], "forming": [{"bond": "O–H", "length_Å": 1.026, "order": 0.6}, {"bond": "Si–S", "length_Å": 2.631, "order": 0.4}], "moving_hydrogen's_intrinsic_charge_e": 0.35, "centre's_intrinsic_charge_e": 1.66, "atoms_Å": "Si 0.000 0.000 0.000; C -0.669 -3.979 0.961; C 0.249 -2.783 0.926; C 0.894 -2.462 2.252; O -0.548 -1.642 0.480; H -0.099 -4.868 1.235; H -1.126 -4.149 -0.014; H -1.461 -3.845 1.701; H 1.004 -2.887 0.152; H 1.534 -3.291 2.558; H 1.506 -1.564 2.173; H 0.140 -2.310 3.027; C -1.980 0.828 -3.289; C -1.828 1.163 -1.821; C -1.828 2.654 -1.568; O -0.611 0.588 -1.383; H -1.962 -0.253 -3.438; H -1.162 1.267 -3.865; H -2.924 1.217 -3.675; H -2.656 0.712 -1.265; H -0.979 3.122 -2.072; H -1.765 2.861 -0.500; H -2.746 3.106 -1.947; C 2.634 -0.363 -2.578; C 2.426 0.074 -1.143; C 3.672 -0.084 -0.296; O 1.385 -0.702 -0.576; H 3.422 0.223 -3.054; H 2.920 -1.417 -2.611; H 1.711 -0.237 -3.145; H 2.139 1.133 -1.141; H 3.977 -1.133 -0.270; H 4.498 0.504 -0.702; H 3.476 0.246 0.724; C 1.056 3.320 0.957; C 0.283 2.224 1.660; C 0.545 2.201 3.150; O 0.676 0.972 1.124; H 2.130 3.186 1.111; H 0.857 3.304 -0.115; H 0.771 4.301 1.344; H -0.789 2.364 1.490; H 0.260 3.151 3.606; H 1.605 2.027 3.345; H -0.026 1.405 3.631; S -2.334 0.247 1.190; H -1.422 -1.415 0.968; H -1.794 0.348 2.413"}}, "rates": {"method": "Transition-state theory for this one path, with no tunnelling or recrossing, for a free precursor molecule in 100 Pa of the co-reactant. It's capped where the step or its reverse would outrun the collisions of hard spheres 5 Å across. Where the two bind by over about 90 kJ/mol, most of the precursor can be held as their complex, and reacts more slowly than this. It's the forward rate alone, in the high-pressure limit, so a small molecule at a reactor's pressure can be far slower, and a surface far faster. The rates aren't checked against measurements, and an error of 10 kJ/mol changes one 8-fold at 300 °C. The methods share their entropies, whose error can be tenfold too, and isn't in the spread.", "200 °C": {"log10_of_the_rate_per_s": {"ωB97M-V": -12.2, "PBE0-D3(BJ)": -10.9, "r²SCAN-D4": -11.3, "ωB97M(2)": -12.8}, "spread_across_methods_in_powers_of_ten": 1.9, "in_ωB97M-V": {"set_by": "the saddle", "ΔH_kJ_per_mol": 121, "log10_of_the_prefactor_of_exp(−ΔH/RT)_per_s": 1.2}}, "300 °C": {"log10_of_the_rate_per_s": {"ωB97M-V": -9.8, "PBE0-D3(BJ)": -8.7, "r²SCAN-D4": -9.0, "ωB97M(2)": -10.2}, "spread_across_methods_in_powers_of_ten": 1.6, "in_ωB97M-V": {"set_by": "the saddle", "ΔH_kJ_per_mol": 122, "log10_of_the_prefactor_of_exp(−ΔH/RT)_per_s": 1.3}}, "400 °C": {"log10_of_the_rate_per_s": {"ωB97M-V": -8.0, "PBE0-D3(BJ)": -7.1, "r²SCAN-D4": -7.4, "ωB97M(2)": -8.4}, "spread_across_methods_in_powers_of_ten": 1.3, "in_ωB97M-V": {"set_by": "the saddle", "ΔH_kJ_per_mol": 122, "log10_of_the_prefactor_of_exp(−ΔH/RT)_per_s": 1.5}}}, "species": [{"species": "Si(OiPr)4", "name": "tetraisopropoxysilane", "formula": "C12H28O4Si", "spin": "singlet", "starts_relaxed": {"by the learned potential": 48, "by DFT, until clearly higher": 2}, "in_PBE0-D3(BJ)": {"bonds_to_the_centre": [{"ligand": "OiPr", "count": 4, "distances_Å": {"Si–O": 1.626}, "bond_order": 0.77, "relaxed_force_constant_N_per_m": 497, "ligand's_intrinsic_charge_e": -0.45}], "angles_degrees": {"O–Si–O": [108, 113]}, "centre's_charge_e": {"intrinsic": 1.8, "Bader": 3.27}, "dipole_moment_D": 0.0, "highest_filled_level_eV": -7.96, "orbital_gap_eV": 7.76, "zero_point_energy_kJ_per_mol": 1042.8, "entropy_at_298_K_J_per_mol_K": 653, "strongest_harmonic_infrared_bands_[cm⁻¹,km/mol]": [[1073, 437], [1084, 650], [1152, 444], [1200, 157], [1411, 164]], "atoms_Å": "Si 0.000 0.000 0.000; C -0.275 -3.445 0.808; C -0.420 -2.140 1.561; C -1.358 -2.247 2.743; O -0.934 -1.145 0.678; H 0.123 -4.225 1.461; H 0.401 -3.320 -0.038; H -1.248 -3.770 0.433; H 0.569 -1.827 1.920; H -1.001 -2.995 3.453; H -1.438 -1.289 3.259; H -2.355 -2.538 2.404; C -1.536 1.071 -3.303; C -1.724 0.263 -2.038; C -3.168 0.205 -1.589; O -0.937 0.862 -1.011; H -0.485 1.092 -3.594; H -1.867 2.099 -3.142; H -2.115 0.645 -4.124; H -1.366 -0.760 -2.215; H -3.541 1.213 -1.398; H -3.254 -0.379 -0.672; H -3.792 -0.256 -2.357; C 2.548 -0.691 -2.728; C 2.298 -0.048 -1.382; C 3.516 -0.074 -0.484; O 1.233 -0.751 -0.747; H 3.354 -0.180 -3.257; H 2.830 -1.738 -2.595; H 1.650 -0.654 -3.345; H 1.997 0.996 -1.539; H 3.827 -1.106 -0.307; H 4.347 0.464 -0.945; H 3.288 0.391 0.475; C -0.068 3.317 1.267; C -0.155 1.927 1.860; C 0.339 1.866 3.288; O 0.638 1.034 1.079; H 0.968 3.662 1.276; H -0.426 3.311 0.237; H -0.673 4.020 1.843; H -1.202 1.595 1.832; H -0.245 2.530 3.927; H 1.386 2.173 3.334; H 0.263 0.851 3.679"}}, {"species": "H2S", "name": "hydrogen sulfide", "formula": "H2S", "smiles": "S", "spin": "singlet"}, {"species": "Si(OiPr)3(SH)", "name": "triisopropoxy(sulfanyl)silane", "formula": "C9H22O3SSi", "spin": "singlet", "starts_relaxed": {"by the learned potential": 48, "by DFT, until clearly higher": 2}, "in_PBE0-D3(BJ)": {"bonds_to_the_centre": [{"ligand": "OiPr", "count": 3, "distances_Å": {"Si–O": 1.623}, "bond_order": 0.78, "relaxed_force_constant_N_per_m": 499, "ligand's_intrinsic_charge_e": -0.44}, {"ligand": "SH", "count": 1, "distances_Å": {"Si–S": 2.129}, "bond_order": 0.91, "relaxed_force_constant_N_per_m": 243, "ligand's_intrinsic_charge_e": -0.25}], "angles_degrees": {"O–Si–O": [107, 108, 114], "O–Si–S": [107, 114]}, "centre's_charge_e": {"intrinsic": 1.58, "Bader": 3.16}, "dipole_moment_D": 1.37, "highest_filled_level_eV": -7.36, "orbital_gap_eV": 7.11, "zero_point_energy_kJ_per_mol": 808.1, "entropy_at_298_K_J_per_mol_K": 600, "strongest_harmonic_infrared_bands_[cm⁻¹,km/mol]": [[1059, 120], [1079, 732], [1147, 287], [1201, 122], [3135, 169]], "atoms_Å": "Si 0.000 0.000 0.000; C -0.411 -0.604 -3.472; C 0.490 -1.145 -2.384; C 1.818 -1.641 -2.909; O 0.751 -0.110 -1.435; H -0.632 -1.380 -4.208; H 0.078 0.228 -3.984; H -1.350 -0.249 -3.047; H -0.020 -1.974 -1.876; H 2.357 -0.824 -3.394; H 1.669 -2.439 -3.638; H 2.432 -2.025 -2.094; C 0.106 3.633 1.166; C 0.556 2.624 0.134; C 1.945 2.907 -0.395; O 0.540 1.333 0.751; H -0.894 3.394 1.531; H 0.089 4.637 0.739; H 0.790 3.628 2.017; H -0.153 2.628 -0.704; H 2.234 2.152 -1.126; H 2.666 2.897 0.424; H 1.979 3.888 -0.874; C -3.444 1.363 0.370; C -2.598 0.157 0.714; C -3.408 -1.118 0.793; O -1.601 0.006 -0.298; H -3.928 1.219 -0.598; H -2.829 2.263 0.315; H -4.216 1.520 1.125; H -2.107 0.328 1.680; H -3.882 -1.321 -0.170; H -2.770 -1.965 1.049; H -4.186 -1.033 1.553; S 0.373 -1.649 1.293; H 1.615 -1.237 1.594"}}, {"species": "iPrOH", "name": "isopropanol", "formula": "C3H8O", "smiles": "CC(C)O", "spin": "singlet"}], "run_times": ["search over shapes, conformers and spins, with the learned potential OrbMol-v2, 4 runs (3 to 45 atoms): 17 to 447 s each on 4 vCPUs (AMD EPYC).", "PBE0-D3(BJ) relaxations and vibrations, in the DFT code, 2 runs (36 to 45 atoms): 230 to 431 s each on 16 vCPUs (AMD EPYC).", "single points in four functionals, with PBE0's charges and bond orders, in the DFT code, 3 runs (36 to 48 atoms): 196 to 422 s each on 16 vCPUs (AMD EPYC).", "PBE0-D3(BJ) relaxations and vibrations, in the DFT code, 2 runs (3 to 12 atoms): 8 to 21 s each on 4 vCPUs (AMD EPYC).", "single points in four functionals, with PBE0's charges and bond orders, in the DFT code, 2 runs (3 to 12 atoms): 10 to 40 s each on 4 vCPUs (AMD EPYC).", "CCSD(T) in a triple-zeta basis, and MP2 in a quadruple-zeta one, in the DFT code, 2 runs (36 to 45 atoms): 72 to 180 s each on one H200.", "CCSD(T) in a triple-zeta basis, and MP2 in a quadruple-zeta one, in the DFT code (3 atoms): 7 s on 4 vCPUs (AMD EPYC).", "CCSD(T) in a triple-zeta basis, and MP2 in a quadruple-zeta one, in the DFT code (12 atoms): 17 s on 8 vCPUs (AMD EPYC).", "search for the saddle point, with the learned potential OrbMol-v2 (48 atoms): 2,635 s on 4 vCPUs (AMD EPYC).", "PBE0-D3(BJ) saddle search and vibrations, in the DFT code (48 atoms): 652 s on 16 vCPUs (AMD EPYC)."]}